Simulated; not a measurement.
{"step": "SiH3N(CH3)2* → N(CH3)2* + SiH3*", "covered_by": "F*, 8 in the cell, or 5.1 a nm²", "face": "IrSi(011)", "about": "Part of a network of reactions for the thermal atomic layer deposition of IrSi on itself. The slab was cut from the crystal at rev-vdW-DF2's lattice (a = 5.556, b = 3.295, c = 6.265 Å), and is 7.4 Å thick, with its lowest 50% of atoms held and Si outermost. In rev-vdW-DF2 it had the lowest surface energy, by only 1 to 3%, of 38 endings of 9 low-index faces that aren't polar, each in its smallest cell, at chemical potentials midway between those of the film's equilibria with its two neighbouring solids. In rev-vdW-DF2's tests of this slab with Cl, CO and an adatom, a finer k-mesh than the energies' moved an energy of adsorption by up to 0.03 eV (1.6%), and more held layers by 0.07 eV (4.1%), where the percentages are of those energies' mean size.", "method": "Plane-wave PAW DFT in our DFT code. rev-vdW-DF2 made the structures and vibrations, from starts that learned potentials proposed, and r²SCAN+rVV10, optB88-vdW and RPBE are single points on those structures. optB88-vdW is close kin to rev-vdW-DF2, so their agreement shows little. RPBE has no dispersion, so it binds large fragments too weakly, to the slab and to each other. A star marks what is adsorbed. Energies are electronic, with no zero-point energy unless they say so. PET-MAD ran with D3 dispersion. The slab is Ir48Si48, with its lowest 48 atoms held, in a cell of 1.57 nm² by 25 Å, with a dipole correction. Its k-mesh is 2×2 shifted for structures and 2×2 shifted for energies, which are extrapolated from a Gaussian smearing of 0.2 eV. Each energy had a search for lower electronic states. rev-vdW-DF2's also tested for a magnet, and the other methods have spin only where it found one. In a bond or a structure the slab's atoms are marked (s) and the layer's (l), and z is from the slab's highest atom under the layer alone. Atoms count as bonded within 1.22 times the sum of their covalent radii plus 0.1 Å, and hollows of different stacking aren't told apart. Wavenumbers are with the slab held still, so by the reduced mass the stretch of a bond to one of its atoms is too low, by up to about half where that atom is much the lighter. The layer is held still too, so the stretch of a heavy atom's bond to one of its light atoms can be several times too low. The layer's copies are spectators, and whatever the equation names is added to them. Every structure has that same count, which stay whole on the slab but are arranged anew, and its energy is taken against the layer alone, as its own search arranged it, which needn't be the lowest way. What is added can squeeze the spectators into the rest of a small cell, which can cost more than on a wide face at this coverage. Only a metal atom that is added, bare or in a complex, may bond to spectators, and not if one of its ligands is their like. Any other bond to one counts as another species, and so as another step. Whether such a layer would form, or last at a process's temperature, isn't tested here. Each reactant and product is at its lowest found, in a cell of its own with the whole layer. But SiH3N(CH3)2* was sought by landing the free molecule, so a lower form may lie behind a barrier. A path may pass through such a form, and the values still count from the given one.", "the_layer_alone_in_rev-vdW-DF2": {"copies_by_their_bonds": {"F to 1 Si": 8}}, "search": "The learned potential PET-MAD began 36 scans and 80 guesses with the bonds half made, tried tops in 80 further arrangements of the spectators, and refined the lowest. DFT tried 1 of its lowest paths, and a lower one may exist. Moves between sites, of the spectators too, are taken to be faster than the step.", "known_errors": ["Against 15 barriers of small molecules on Ru, Rh, Ir and NiAl, derived from measurements (three are those of functionals that match molecular beams, one of them RPBE), the mean absolute error was 0.41 eV (46% of the mean size) in rev-vdW-DF2, 0.50 (55%) in r²SCAN+rVV10, 0.35 (39%) in optB88-vdW and 0.16 (18%) in RPBE. On average rev-vdW-DF2 put the 7 from the gas 0.56 eV (77%) too low, the 5 splittings on the surface 0.29 eV (31%) too low and the 3 recombinations 0.28 eV (22%) too high. In rev-vdW-DF2, 29 differences between them of over 0.2 eV (0.87 on average) were 58% off, and 86% had the right sign. So rev-vdW-DF2 missed our pass mark (0.2 eV and 25%, with differences under 50% off and 85% right in sign). RPBE met it. Trends between faces are barely tested. No measured case had a halogen, a precursor or a large ligand, or was on Mo or a silicide.", "That check is of clean faces. Among spectators only two values were checked, water's binding among O on Ru and CO's barrier to burning among O on Rh (with 0.44 of a layer, against the measured 0.5), and the mean absolute error was 0.18 eV (20% of the mean size) in rev-vdW-DF2, 0.33 (37%) in r²SCAN+rVV10, 0.18 (21%) in optB88-vdW and 0.27 (30%) in RPBE. These are too few for a pass.", "A lower arrangement may exist. A fragment that is no step's reactant has seldom had such a start.", "It found one for 1 of the 2 that had none.", "In 14 random cases with no spin in the narrower cells, VASP's r²SCAN+rVV10 gave the saddles' heights over their two ends within 0.008 eV of this program's on average (1.0% of their mean size), and 0.04 eV at worst."], "outcome": "On the lowest proposed path DFT couldn't converge this step's saddle, so the barrier is only an estimate, which may be too high or too low. The top is no stationary point: DFT relaxed it with its reacting coordinates held where PET-MAD's path was highest, and with springs on any other bond within the adsorbate that was about to part. ", "in_rev-vdW-DF2": {"apart": {"SiH3N(CH3)2*": "H to 1 Ir", "SiH3*": "Si to 2 Ir; H to 1 Ir"}, "at_the_top": {"bonds_to_the_slab_Å": {"N5–Si(s)": [1.78], "Si10–Ir(s)": [2.4, 2.5], "H13–Ir(s)": [1.61]}, "own_bonds_Å": {"C1–N5": 1.47, "N5–C6": 1.46, "Si10–H11": 1.5, "Si10–H12": 1.5, "Si10–H13": 1.78}, "bader_charge_e": 0.15, "bader_charges_e": {"C1": 0.31, "N5": -1.37, "C6": 0.32, "Si10": 2.07}, "work_function_eV": {"the_layer_alone": 6.68, "with_it": 5.77}, "wavenumbers_cm-1": "215i 62 91 134 201 213 225 267 297 315 331 363 471 505 549 799 918 948 1031 1064 1071 1113 1131 1230 1385 1403 1414 1429 1438 1460 2008 2109 2114 2889 2920 2950 2972 2978 3041", "to_the_nearest_spectators_Å": ["H13–F(l) 2.43", "N5–F(l) 2.52", "H2–F(l) 2.76"]}}, "notes": ["The clean face's top is no saddle."], "doubts": ["The barrier to getting through the layer from the gas has no estimate here, and may be what limits this step.", "Some of these results are doubtful; see the notes after them."], "notes_on_the_results": {"doubts": ["On PET-MAD 24 of 56 starts of SiH3N(CH3)2* broke up, so it may split where it reaches the slab, as most of those starts put it in a ready hole in the layer. Its state is only the lowest that stayed whole.", "SiH3N(CH3)2* on the clean face has a pose 0.61 eV lower in rev-vdW-DF2 that counts as broken, though its Si–H distance is only 2.02 Å, so its energy depends on where a bond is taken to end.", "In rev-vdW-DF2 1 of 5 starts of SiH3N(CH3)2* on the clean face didn't stay as they were. The lowest of those became SiH2N(CH3)2* + H*, 0.61 eV below the given state, which may be short-lived.", "On PET-MAD 19 of 112 starts of SiH3N(CH3)2* on the clean face broke up, so it may split as it lands. Its state is only the lowest that stayed whole.", "The top, with the layer, moves an atom of the slab by about 0.79 Å, so it doesn't simply lie on the face as that was cut."]}, "run_times": ["a search for a fragment's layers with the learned potential PET-MAD (120 atoms): 2,787 s on 16 vCPUs (AMD EPYC).", "anneals by molecular dynamics, and relaxations with a learned potential, and not DFT (104 atoms): 129 s on one shared H100.", "relaxations with a learned potential, and not DFT (104 atoms): 2 s on one shared H100.", "rev-vdW-DF2 relaxation of a slab in our DFT code, 2 runs (104 atoms): 118 to 204 s each on 16 vCPUs (AMD EPYC, Intel Xeon).", "rev-vdW-DF2 single point on a slab in our DFT code, with a search for lower electronic states, 4 runs (104 to 117 atoms): 55 to 406 s each on 16 vCPUs (AMD EPYC, Intel Xeon).", "a search for a fragment's poses with the learned potential PET-MAD (109 atoms): 1,099 s on 16 vCPUs (AMD EPYC).", "a search for a step's saddles with the learned potential PET-MAD, 2 runs (109 to 117 atoms): 5,212 to 5,318 s each on 16 vCPUs (AMD EPYC).", "a search for a fragment's poses among spectators with the learned potential PET-MAD (117 atoms): 548 s on 16 vCPUs (AMD EPYC).", "rev-vdW-DF2 search for a saddle and its ends in our DFT code, with the learned potential PET-MAD choosing the steps (117 atoms): 4,163 s on 16 vCPUs (AMD EPYC).", "r²SCAN+rVV10 single point on a slab in our DFT code, with a search for lower electronic states, 2 runs (104 to 117 atoms): 221 to 244 s each on 16 vCPUs (Intel Xeon).", "optB88-vdW single point on a slab in our DFT code, with a search for lower electronic states, 2 runs (104 to 117 atoms): 58 to 110 s each on 16 vCPUs (AMD EPYC, Intel Xeon).", "RPBE single point on a slab in our DFT code, with a search for lower electronic states, 2 runs (104 to 117 atoms): 37 to 82 s each on 16 vCPUs (AMD EPYC, Intel Xeon).", "rev-vdW-DF2 force constants of an adsorbate by finite differences in our DFT code, 3 runs (117 atoms): 599 to 1,962 s each on 16 vCPUs (AMD EPYC, Intel Xeon)."]}